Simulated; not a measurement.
{"formula": "BaCa2Zr2O7", "space_group": "Imm2", "property": "phonon spectrum", "method": {"name": "harmonic phonons by finite displacements in r²SCAN", "program": "The DFT code for the forces and phonopy 4.13 for the interpolation, with our own scripts for the force constants and sums", "known_error": "In our tests of r²SCAN on insulators without moments, the highest optical frequency at Γ, without any longitudinal shift, was typically 1.3% from the measured one (91 crystals) and the entropy at 298 K 1.2% (62), with nine in ten within about 6 and 4%, but one soft polar mode was 30% too low."}, "notes": ["The force constants are from frozen waves at 5 distinct wavevectors, on a superlattice that is at least 8 Å across.", "The LO–TO splitting is from Born charges and ε∞ found by perturbation theory with r²SCAN.", "The optical frequencies at Γ are without the shift of the longitudinal modes.", "The sums over the modes are given whether or not the crystal survives to each temperature, and leave out anharmonicity and thermal expansion.", "An instability between the calculated wavevectors could be missed, as could a weak one to a uniform strain.", "The Debye temperature is that of a Debye spectrum with the same mean frequency, and can lie far from the usual one, which rests on the sound waves.", "The dispersion's lines are in the reciprocal axes of the conventional cell, and run from Γ up to the wave that doubles the primitive cell. A point with * is interpolated, which is least sure for the lowest branches, and can make a real mode imaginary. At ζ = 0 the longitudinal modes have their shift for that direction. On a superlattice under 10 Å across, a low mode with * can be off by half or more, as one was in our test of HfVGe. Here the interpolation may well make the lowest modes too soft.", "Wavevectors q are in the reciprocal axes of the conventional cell. After ≡ comes the shortest equivalent one.", "The remaining notes are on the crystal's structure and ground state.", "The gap in r²SCAN is typically 20 to 30% too narrow, by our tests."], "caution": "Some of these results are doubtful; see the notes after them.", "values": {"has_imaginary_modes": false, "highest_frequency_cm-1": 794, "optical_frequencies_at_gamma_cm-1": [39, 73, 80, 97, 107, 107, 132, 163, 181, 188, 190, 205, 220, 223, 226, 235, 250, 259, 259, 273, 336, 389, 391, 406, 411, 430, 473, 484, 491, 497, 507, 575, 750], "highest_longitudinal_frequency_at_gamma_cm-1": 794, "frequencies_at_zone_boundary_cm-1": {"q = (0, 0, 1) ≡ (0, 1, 0)": [21, 49, 67, 72, 85, 105, 106, 107, 119, 129, 141, 147, 166, 195, 205, 221, 223, 224, 235, 265, 274, 280, 285, 375, 394, 398, 402, 418, 439, 470, 491, 491, 507, 570, 637, 793], "q = (0, 1/2, 1/2)": [33, 77, 80, 80, 84, 101, 130, 135, 141, 151, 190, 199, 200, 221, 231, 270, 279, 281, 283, 301, 315, 330, 346, 361, 368, 376, 400, 455, 466, 500, 500, 518, 551, 558, 646, 751], "q = (1/2, 1/2, 0)": [42, 78, 91, 95, 115, 121, 124, 131, 170, 181, 200, 210, 225, 226, 236, 268, 279, 285, 289, 308, 322, 349, 360, 378, 384, 394, 402, 450, 453, 483, 483, 509, 555, 556, 638, 750], "q = (1/2, 0, 1/2)": [54, 62, 74, 98, 101, 113, 130, 141, 151, 193, 224, 234, 248, 249, 267, 278, 281, 284, 291, 330, 336, 357, 378, 416, 421, 436, 444, 451, 457, 470, 477, 536, 564, 566, 680, 755]}, "dispersion_cm-1": {"(ζ, 0, 0)": {"ζ = 0": [0, 0, 0, 73, 80, 96, 97, 107, 132, 148, 163, 188, 190, 205, 220, 220, 223, 235, 250, 259, 259, 273, 323, 336, 391, 406, 411, 430, 471, 473, 484, 497, 507, 575, 647, 750], "ζ = 1/2*": [41, 78, 89, 100, 114, 117, 124, 134, 169, 181, 204, 204, 222, 231, 236, 267, 280, 284, 289, 305, 330, 340, 364, 378, 384, 394, 403, 452, 452, 483, 483, 509, 555, 556, 638, 751], "ζ = 1": [21, 49, 67, 72, 85, 105, 106, 107, 119, 129, 141, 147, 166, 195, 205, 221, 223, 224, 235, 265, 274, 280, 285, 375, 394, 398, 402, 418, 439, 470, 491, 491, 507, 570, 637, 793]}, "(0, ζ, 0)": {"ζ = 0": [0, 0, 0, 39, 73, 80, 103, 107, 116, 132, 163, 181, 188, 190, 220, 223, 226, 235, 249, 250, 259, 267, 274, 389, 391, 402, 406, 411, 430, 473, 490, 491, 507, 575, 634, 794], "ζ = 1/2*": [20, 32, 55, 57, 77, 79, 105, 107, 119, 132, 153, 162, 180, 201, 207, 223, 223, 227, 240, 260, 267, 275, 280, 380, 397, 399, 402, 416, 435, 472, 490, 491, 507, 572, 636, 793], "ζ = 1": [21, 49, 67, 72, 85, 105, 106, 107, 119, 129, 141, 147, 166, 195, 205, 221, 223, 224, 235, 265, 274, 280, 285, 375, 394, 398, 402, 418, 439, 470, 491, 491, 507, 570, 637, 793]}, "(0, 0, ζ)": {"ζ = 0": [0, 0, 0, 39, 73, 97, 99, 107, 107, 135, 165, 181, 188, 202, 205, 223, 226, 235, 249, 259, 259, 273, 323, 336, 389, 391, 411, 426, 468, 484, 491, 497, 507, 575, 647, 750], "ζ = 1/2*": [32, 77, 80, 80, 82, 109, 120, 139, 142, 152, 191, 198, 199, 222, 231, 269, 280, 281, 283, 299, 323, 324, 346, 362, 368, 376, 400, 457, 465, 500, 500, 518, 552, 557, 646, 751], "ζ = 1": [21, 49, 67, 72, 85, 105, 106, 107, 119, 129, 141, 147, 166, 195, 205, 221, 223, 224, 235, 265, 274, 280, 285, 375, 394, 398, 402, 418, 439, 470, 491, 491, 507, 570, 637, 793]}}, "density_of_states": {"bin_width_cm-1": 40, "percent_of_modes": [1, 7, 8, 8, 8, 8, 10, 7, 7, 6, 5, 6, 8, 2, 3, 1, 2, 0, 2, 0]}, "mean_frequency_cm-1": 305, "mean_frequency_by_element_cm-1": {"Ba": 80, "Ca": 263, "Zr": 211, "O": 376}, "debye_temperature_of_the_mean_frequency_K": 585, "widest_gap_cm-1": 67, "branch_groups": [{"branches": 34, "range_cm-1": [0, 583], "kinetic_energy_percent": {"O": 56, "Ca": 18, "Zr": 17}}, {"branches": 1, "range_cm-1": [629, 680], "kinetic_energy_percent": {"O": 92}}, {"branches": 1, "range_cm-1": [747, 794], "kinetic_energy_percent": {"O": 97}}], "zero_point_energy_meV_per_atom": 56.7, "vibrational_free_energy_meV_per_atom": {"50 K": 56, "100 K": 54, "200 K": 43, "298 K": 23, "600 K": -76, "1000 K": -263}, "vibrational_entropy_J_per_K_mol_atoms": {"50 K": 2.1, "100 K": 6.5, "200 K": 15.6, "298 K": 23.0, "600 K": 38.6, "1000 K": 50.9}, "isochoric_heat_capacity_J_per_K_mol_atoms": {"50 K": 3.9, "100 K": 9.3, "200 K": 16.8, "298 K": 20.3, "600 K": 23.6, "1000 K": 24.4}, "isochoric_specific_heat_at_298_K_J_per_g_K": 0.476, "mean_on_site_force_constant_N_per_m": {"Ba": 73, "Ca": 200, "Zr": 325, "O": 159}, "rms_displacement_along_one_axis_at_298_K_Å": null, "rms_displacement_along_one_axis_at_0_K_Å": null, "rms_displacement_by_axis_at_298_K_Å": null}, "structure": {"cell": {"a": 4.332, "b": 18.405, "c": 4.399}, "sites": [["Ba", "2a", 0, 0, 0], ["Ca", "4d", 0, 0.252, 0.4727], ["Zr", "4d", 0, 0.3898, 0.9941], ["O", "2b", 0, 0.5, 0.9494], ["O", "4d", 0, 0.1137, 0.472], ["O", "4d", 0, 0.2766, 0.9712], ["O", "4d", 0, 0.3867, 0.4623]], "relaxed_in": "r²SCAN", "starting_structure": "a calculated one from the Alexandria database"}, "ground_state": {"method": "r²SCAN", "program": "dft", "energy_above_hull_meV_per_atom": 105, "magnetic_order": "none"}, "notes_on_the_results": {"notes": ["No mode is imaginary at the wavevectors that were calculated. Between them the interpolation dips to 9i cm⁻¹ in a few modes, which is probably its own error.", "The zone's boundary is listed only where a wave doubles the cell. The softest mode there has 51% of its kinetic energy on Zr and 47% on Ba, and moves the atoms mostly along a. Ba moves furthest.", "The displacements are unsettled and may be far off, and the sums at 50 to 200 K are less sure than the rest, since they rest on the longest waves, which the interpolation makes too soft."]}, "run_times": {"this_property": ["r²SCAN single point, 25 runs (12 atoms, 72 k-points): 17 to 24 s each on 4 vCPUs (Intel Xeon), summing to 8.3 min.", "r²SCAN single point, 73 runs (24 atoms, 36 k-points): 6 to 38 s each on 16 vCPUs, summing to 15 min.", "r²SCAN DFPT permittivity and Born charges with their ground state (12 atoms, 64 k-points, further k-points of its own for the field's response): 10 s on 16 vCPUs (AMD EPYC).", "phonopy, phonon spectrum and thermal properties from given force constants (12 atoms): 16 s on 4 vCPUs (Intel Xeon).", "phonopy, phonon density of states from given force constants (12 atoms): 6 s on 4 vCPUs (Intel Xeon).", "phonopy, phonon dispersion from given force constants (12 atoms): 2 s on 4 vCPUs (Intel Xeon).", "Together these used 4.5 vCPU-hours."]}}